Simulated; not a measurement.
{"material": "amorphous P₂Zr₂O₉ on Si", "family": "amorphous insulators on silicon, germanium and other cubic channels", "design": {"channel": "Si", "host": "P", "guest": "Zr", "share": 0.5, "nitrogen": 0}, "what": "one cell of amorphous P₂Zr₂O₉", "formula": "Zr16O72P16", "method": "Quenched from the melt with the learned potential PET-MAD, which also gave the vibrations, and relaxed with its cell in r²SCAN (our DFT code). The gap with vibrations is from one snapshot, so its difference from the gap at rest is noisy. A gap is at Γ. It passes over one filled level for every 20 anions, and up to as many empty ones that are spread over fewer than ten atoms. The optical permittivity is from r²SCAN in VASP.", "check_against_measurements": {"summary": "This method failed its check, against internal photoemission from one group on 12 channels and photoemission from seven groups on silicon. Between channels, a change in the insulator's conduction edge over the channel's valence edge was 0.68 eV off (root mean square), where 0.5 was allowed and predicting no change gives 0.70. A change of insulator was 0.69 eV off for electrons, against 0.64, and 0.87 for holes, against 0.92. Without silica, both were about twice as far off as predicting no change. Against internal photoemission, the conduction edges of insulators other than silica lay 0.5 eV too low on silicon, on average, and 0.5 eV too high on germanium. Barriers for holes were 0.7 eV too high on average, and Al₂O₃'s and HfO₂'s on silicon 0.9 to 2.3 eV too high. Nine of the alloy channels weren't compared, SiGe among them. The channel's gap, which the barrier for electrons subtracts, is unchecked, as are the density, the permittivity and the bonds.", "properties": {}}, "caveats": ["By our own rule, a cell is partly crystallised if its cations' strongest Bragg peak is over half a perfect crystal's. Glassy ones have 0.15 to 0.4 of it, and some lie between.", "The hybrid's gaps of these glasses can miss those of real films by about 2 eV either way. Silica's is 9.9 eV against a measured 8.9 (Afanas'ev and Stesmans, 2000)."], "quench_ps": 14.7, "partly_crystallised": false, "density_g_cm3": 3.406, "optical_permittivity_zz": 2.945, "gap_ev": {"r2scan": 4.958, "hse06": 6.125, "dielectric_dependent_pbe0": 7.837, "dielectric_dependent_pbe0_with_vibrations": 7.625}, "cations": {"P": {"anions_around": 4.0, "median_bond_angstrom": 1.522}, "Zr": {"anions_around": 6.062, "median_bond_angstrom": 2.106}}, "largest_force_left_ev_angstrom": 0.042, "structure_from_learned_potential": {"lattice_angstrom": [[11.503, 0.0, 0.0], [0.0, 11.503, 0.0], [0.0, 0.0, 11.503]], "sites_fractional": [["O", 0.802, 0.0599, 0.0952], ["P", 0.3718, 0.7643, 0.1082], ["Zr", 0.3747, 0.1288, 0.3536], ["O", 0.3266, 0.6082, 0.3362], ["P", 0.5714, 0.6027, 0.5818], ["O", 0.152, 0.4289, 0.8137], ["O", 0.9845, 0.5027, 0.4709], ["P", 0.5765, 0.4369, 0.182], ["O", 0.2544, 0.0562, 0.9435], ["O", 0.8203, 0.3994, 0.5822], ["Zr", 0.9966, 0.589, 0.309], ["O", 0.3806, 0.0742, 0.526], ["O", 0.9599, 0.7567, 0.9608], ["O", 0.9535, 0.2434, 0.9486], ["O", 0.496, 0.7289, 0.1424], ["Zr", 0.4161, 0.057, 0.0255], ["O", 0.1673, 0.4511, 0.0498], ["O", 0.245, 0.4337, 0.51], ["Zr", 0.6878, 0.3621, 0.7385], ["O", 0.7846, 0.9962, 0.8921], ["O", 0.6221, 0.7052, 0.6687], ["P", 0.8073, 0.3569, 0.2687], ["O", 0.2982, 0.5836, 0.7425], ["O", 0.2843, 0.3342, 0.197], ["O", 0.4783, 0.0671, 0.7242], ["O", 0.9931, 0.4898, 0.6805], ["O", 0.8314, 0.2802, 0.1645], ["O", 0.0769, 0.2829, 0.1538], ["O", 0.8762, 0.7015, 0.349], ["O", 0.0057, 0.8146, 0.7584], ["Zr", 0.2527, 0.5396, 0.9126], ["Zr", 0.1737, 0.5091, 0.6431], ["Zr", 0.3233, 0.7495, 0.6387], ["O", 0.2979, 0.796, 0.4463], ["O", 0.5654, 0.3697, 0.8695], ["O", 0.3813, 0.88, 0.0445], ["O", 0.1342, 0.6711, 0.8693], ["Zr", 0.9722, 0.3913, 0.8468], ["O", 0.9405, 0.2589, 0.7151], ["P", 0.7223, 0.9947, 0.0124], ["O", 0.3878, 0.0925, 0.1803], ["O", 0.3013, 0.7924, 0.2255], ["O", 0.0195, 0.644, 0.1381], ["O", 0.6805, 0.2261, 0.6237], ["O", 0.4266, 0.2245, 0.9552], ["Zr", 0.3193, 0.429, 0.3521], ["P", 0.1649, 0.381, 0.1615], ["O", 0.2132, 0.876, 0.6712], ["O", 0.8684, 0.4727, 0.2548], ["Zr", 0.7837, 0.7518, 0.4791], ["P", 0.0605, 0.7778, 0.8695], ["O", 0.8289, 0.0645, 0.669], ["Zr", 0.9544, 0.158, 0.1274], ["Zr", 0.6484, 0.7033, 0.0542], ["O", 0.5934, 0.4887, 0.6441], ["P", 0.0723, 0.0803, 0.3963], ["O", 0.8143, 0.6536, 0.0719], ["O", 0.1951, 0.1275, 0.3693], ["Zr", 0.9091, 0.127, 0.8201], ["O", 0.1516, 0.6746, 0.5866], ["O", 0.0022, 0.0818, 0.2803], ["O", 0.6293, 0.5342, 0.1125], ["O", 0.3116, 0.6707, 0.0385], ["O", 0.0065, 0.1555, 0.4849], ["Zr", 0.8423, 0.2093, 0.5453], ["P", 0.9393, 0.6394, 0.0347], ["O", 0.1319, 0.7067, 0.3393], ["O", 0.5485, 0.0532, 0.3534], ["P", 0.5716, 0.7692, 0.7804], ["O", 0.6242, 0.8883, 0.7771], ["O", 0.1398, 0.8738, 0.9275], ["Zr", 0.6676, 0.0717, 0.7412], ["P", 0.4602, 0.0092, 0.6064], ["O", 0.6432, 0.6259, 0.4743], ["P", 0.1324, 0.0122, 0.9301], ["P", 0.264, 0.7232, 0.343], ["P", 0.9042, 0.5032, 0.5784], ["O", 0.6196, 0.6988, 0.8863], ["O", 0.4412, 0.7581, 0.7861], ["O", 0.5985, 0.0458, 0.9975], ["O", 0.7044, 0.8694, 0.0559], ["P", 0.4798, 0.3439, 0.9647], ["O", 0.0543, 0.0398, 0.0336], ["O", 0.4444, 0.6276, 0.5629], ["Zr", 0.0718, 0.8366, 0.5792], ["O", 0.4088, 0.2848, 0.3891], ["O", 0.3925, 0.4427, 0.9671], ["O", 0.4437, 0.8804, 0.6017], ["O", 0.0735, 0.0504, 0.8184], ["P", 0.6478, 0.0122, 0.4293], ["O", 0.1379, 0.4602, 0.2699], ["O", 0.961, 0.5351, 0.9598], ["O", 0.4763, 0.469, 0.2558], ["O", 0.6689, 0.3793, 0.2639], ["O", 0.6768, 0.8843, 0.4125], ["O", 0.8102, 0.4391, 0.8206], ["O", 0.0851, 0.9571, 0.4456], ["O", 0.5447, 0.3392, 0.0894], ["O", 0.5954, 0.0212, 0.5611], ["O", 0.8996, 0.8429, 0.5576], ["O", 0.8415, 0.6166, 0.5922], ["O", 0.8303, 0.2979, 0.3821], ["O", 0.7545, 0.0877, 0.4339], ["O", 0.7289, 0.2019, 0.8345]]}, "structure_after_r2scan": {"lattice_angstrom": [[11.505, -0.053, 0.11], [-0.053, 11.669, 0.185], [0.11, 0.185, 11.285]], "sites_fractional": [["O", 0.7937, 0.0598, 0.0992], ["P", 0.3711, 0.762, 0.1061], ["Zr", 0.3777, 0.1316, 0.3546], ["O", 0.313, 0.606, 0.344], ["P", 0.5768, 0.6043, 0.5794], ["O", 0.1492, 0.4312, 0.8215], ["O", 0.9781, 0.5051, 0.4666], ["P", 0.5731, 0.4389, 0.1838], ["O", 0.2473, 0.0564, 0.9489], ["O", 0.8178, 0.4028, 0.5876], ["Zr", 0.9909, 0.5899, 0.3023], ["O", 0.3803, 0.0696, 0.5287], ["O", 0.9581, 0.7544, 0.9451], ["O", 0.9508, 0.2407, 0.9518], ["O", 0.4937, 0.7258, 0.142], ["Zr", 0.4117, 0.0539, 0.0231], ["O", 0.1604, 0.4527, 0.0552], ["O", 0.248, 0.4222, 0.5171], ["Zr", 0.6874, 0.3616, 0.7417], ["O", 0.7849, 0.9945, 0.8938], ["O", 0.6289, 0.7078, 0.662], ["P", 0.8049, 0.3595, 0.2651], ["O", 0.3067, 0.5753, 0.7472], ["O", 0.2765, 0.3331, 0.2016], ["O", 0.4745, 0.0545, 0.7304], ["O", 0.9945, 0.4881, 0.68], ["O", 0.821, 0.2752, 0.1672], ["O", 0.0669, 0.2847, 0.1608], ["O", 0.865, 0.6943, 0.3376], ["O", 0.0146, 0.8189, 0.7433], ["Zr", 0.2523, 0.5411, 0.919], ["Zr", 0.1795, 0.5032, 0.649], ["Zr", 0.3311, 0.7423, 0.6443], ["O", 0.2867, 0.7965, 0.4465], ["O", 0.5642, 0.37, 0.8753], ["O", 0.3814, 0.877, 0.0394], ["O", 0.1425, 0.6787, 0.8619], ["Zr", 0.9691, 0.3908, 0.8503], ["O", 0.9388, 0.2609, 0.7147], ["P", 0.7189, 0.9931, 0.0153], ["O", 0.3857, 0.0842, 0.1818], ["O", 0.2961, 0.7874, 0.2232], ["O", 0.0243, 0.648, 0.1284], ["O", 0.6784, 0.2277, 0.6266], ["O", 0.424, 0.2244, 0.9622], ["Zr", 0.3168, 0.4258, 0.3548], ["P", 0.1568, 0.38, 0.1691], ["O", 0.2236, 0.8673, 0.6685], ["O", 0.8713, 0.4702, 0.2383], ["Zr", 0.7887, 0.7531, 0.4767], ["P", 0.0653, 0.7811, 0.8581], ["O", 0.8269, 0.0672, 0.6705], ["Zr", 0.9475, 0.1583, 0.1282], ["Zr", 0.6515, 0.7029, 0.057], ["O", 0.5955, 0.493, 0.6486], ["P", 0.077, 0.0904, 0.397], ["O", 0.8169, 0.6541, 0.071], ["O", 0.1974, 0.1447, 0.3681], ["Zr", 0.9078, 0.127, 0.8207], ["O", 0.1634, 0.6653, 0.5901], ["O", 0.0058, 0.0848, 0.2817], ["O", 0.6261, 0.5321, 0.1045], ["O", 0.3117, 0.6695, 0.0379], ["O", 0.0064, 0.1606, 0.4853], ["Zr", 0.842, 0.2138, 0.546], ["P", 0.9408, 0.6408, 0.0271], ["O", 0.1216, 0.7109, 0.3443], ["O", 0.5533, 0.0557, 0.3516], ["P", 0.5805, 0.768, 0.7777], ["O", 0.6308, 0.8866, 0.7714], ["O", 0.135, 0.8773, 0.9234], ["Zr", 0.6647, 0.0728, 0.7463], ["P", 0.4613, 0.0035, 0.6083], ["O", 0.6496, 0.6247, 0.4681], ["P", 0.1259, 0.0131, 0.9291], ["P", 0.2553, 0.7211, 0.345], ["P", 0.9029, 0.5053, 0.5804], ["O", 0.631, 0.6994, 0.8855], ["O", 0.4501, 0.7523, 0.7886], ["O", 0.5954, 0.0405, 0.9911], ["O", 0.7006, 0.8692, 0.0634], ["P", 0.4753, 0.343, 0.9715], ["O", 0.0418, 0.0366, 0.0314], ["O", 0.4505, 0.6301, 0.5595], ["Zr", 0.0916, 0.8301, 0.5625], ["O", 0.4129, 0.2856, 0.3857], ["O", 0.3871, 0.4387, 0.9725], ["O", 0.4498, 0.8765, 0.5967], ["O", 0.0739, 0.0563, 0.8137], ["P", 0.6522, 0.0178, 0.4296], ["O", 0.1314, 0.4578, 0.277], ["O", 0.9615, 0.5372, 0.955], ["O", 0.474, 0.4758, 0.259], ["O", 0.6673, 0.3861, 0.2672], ["O", 0.6858, 0.8925, 0.4181], ["O", 0.8078, 0.4353, 0.8271], ["O", 0.0994, 0.97, 0.4479], ["O", 0.5377, 0.3387, 0.0991], ["O", 0.5964, 0.026, 0.5633], ["O", 0.9206, 0.8324, 0.5355], ["O", 0.843, 0.6175, 0.5963], ["O", 0.8299, 0.3087, 0.385], ["O", 0.7568, 0.0961, 0.4319], ["O", 0.7281, 0.2003, 0.8388]]}, "run_times": ["r²SCAN and HSE06 on the channel's crystal in our DFT code (8 atoms): 26 s on 16 vCPUs (Intel Xeon).", "melt, quench and vibrations of the glass with PET-MAD, 6 runs (104 atoms): 822 to 900 s each on 4 vCPUs (Intel Xeon).", "r²SCAN relaxation of the glass in our DFT code, 6 runs (104 atoms): 122 to 902 s each on 16 vCPUs (AMD EPYC, Intel Xeon).", "levels of the glass in our DFT code, once with HSE06 and twice with dielectric-dependent PBE0, 6 runs (104 atoms): 188 to 591 s each on 16 vCPUs (AMD EPYC, Intel Xeon).", "melt and quench of the insulator on the channel with PET-MAD, 10 runs (221 atoms): 608 to 1,240 s each on 16 vCPUs (AMD EPYC, Intel Xeon).", "r²SCAN relaxation of the stack in our DFT code, 10 runs (221 atoms): 130 to 341 s each on 16 vCPUs (AMD EPYC, Intel Xeon)."]}